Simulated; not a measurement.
{"formula": "Pu(NO2)3", "space_group": "R3m", "property": "refractive index and optical absorption", "method": {"name": "r²SCAN by independent particles, moved to HSE06's gap, without excitons, local fields, phonons or spin–orbit coupling", "program": "dft", "known_error": "We have no test on magnets, and in our tests on 54 other crystals with direct gaps over 1.2 eV, it missed the refractive index measured below the gap by 3% on average."}, "notes": ["Spin–orbit coupling, which is left out, splits a partly filled f shell, and may change the gap and this spectrum markedly.", "The onsets share the error of HSE06's gap. We have no test on such magnets, and in our tests on four magnetic dioxides of actinides HSE06 missed the measured gap by 0.3 eV on average.", "The remaining notes are on the crystal's structure and ground state.", "A partly filled 5f shell has several states in r²SCAN, and a calculation can end in one that is up to 0.1 eV per atom above the lowest, with another gap and another ranking of the magnetic orders.", "r²SCAN puts the filled 5f levels of plutonium too high and the empty ones too low, so the real gap may be much wider than r²SCAN's, as it was by 1.5 to 2 eV in our tests of three dioxides.", "With spin–orbit coupling a gap in r²SCAN is usually too narrow, so it needn't be nearer the real one than the gap without.", "r²SCAN can choose the wrong magnetic order, or give one to a crystal that really has none."], "caution": "Some of these results are doubtful; see the notes after them.", "values": {"refractive_index_at_long_wavelengths": 1.82, "electronic_permittivity": 3.29, "refractive_index_at_589_nm": 1.86, "refractive_index_at_589_nm_by_polarisation": {"across c": 1.9, "along c": 1.79}, "birefringence_at_long_wavelengths": 0.098, "birefringence_at_589_nm": 0.112, "abbe_number": 21, "onset_of_direct_absorption_at_1_per_μm_eV": 3.18, "onset_above_band_gap_eV": 0.04, "onset_of_direct_absorption_at_10_per_μm_eV": 3.91, "direct_absorption_at_589_nm_per_μm": 0, "efficiency_of_an_ideal_solar_cell_0.5_μm_thick_by_direct_absorption_percent": 2.6}, "structure": {"cell": {"a": 10.184, "c": 4.187}, "sites": [["Pu", "3a", 0, 0, 0], ["N", "9b", 0.155, 0.845, 0.444], ["O", "9b", 0.0842, 0.9158, 0.4966], ["O", "9b", 0.1936, 0.8064, 0.6927]], "relaxed_in": "r²SCAN", "starting_structure": "a calculated one from the Open Quantum Materials Database"}, "ground_state": {"method": "r²SCAN", "program": "dft", "energy_above_hull_meV_per_atom": 254, "magnetic_order": "antiferromagnetic"}, "notes_on_the_results": {"notes": ["Every transition is moved up by 2.25 eV, which makes the least direct gap 3.14 eV, as in HSE06. That is also its band gap.", "The transition across r²SCAN's least direct gap is forbidden or nearly so: its Kane energy 2|p|²/m is under 0.01 eV. No transition at that point up to 3.0 eV higher has a mean Kane energy of 1 eV.", "Some polarisation reaches 1 per μm at 3.14 eV, and at 3.25 eV all of them do, a spread of 0.10 eV. By axis, it is first reached at 3.16 eV across c and 3.23 eV along c.", "Up to 10 eV, the mean ε₂, smoothed by 0.1 eV, has 5 peaks, of which the lowest in energy and the most prominent are 1.3 at 4.0 eV, 1.5 at 4.7 eV, 4.8 at 7.3 eV and 4.5 at 7.9 eV.", "Sunlight (AM1.5G) offers 1.2 mA/cm² above the band gap of 3.14 eV, of which a film 500 nm thick on a mirror, with no reflection at its front, absorbs 1.0. With only the radiative loss of a perfect absorber with that gap, a film's efficiency would be 2.6%. That is as uncertain as the absorption near the edge.", "The shift exceeds the gap that it corrects, so the strength of the absorption near the edge is uncertain. Where that absorption is strong, the index is uncertain too, even at long wavelengths. In a magnet one shift for all transitions is crude, and those within an ion's own shell, which colour many such crystals, are missing. Its magnetic order, with its orbitals, has less symmetry than the given structure, and so adds to any difference between polarisations. Domains, or warmth, would average that part out. Local fields, which are strong in a molecule or a molecular ion, would lower the index most along its bonds, and can halve the birefringence. With Pu, spin–orbit coupling could lower the edge by anything from almost nothing to about 1.2 eV, and no value from this spectrum is corrected for that. If p, d or f levels of Pu form a band edge, spin–orbit coupling mixes them, which can brighten a weak or forbidden transition, though not one that parity forbids, and can shrink the spread between polarisations. r²SCAN misplaces the f levels of Pu, so the transitions from or to them are unreliable.", "The order of its spins splits polarisations that the given structure makes alike, so the spread of the onsets is unsure, and the birefringence may owe something to that order.", "The remaining notes are on the crystal's structure and ground state.", "The ground state's moments on plutonium are the spins alone, without the orbital moments that spin–orbit coupling brings. The real moments on plutonium, and their order, may be quite different, or they may vanish.", "In its magnetic order, a distortion shifts atoms by up to 0.08 Å, which is averaged out in the structure that is given."]}, "run_times": {"this_property": ["HSE06 single point with band energies, 2 runs (20 atoms, 30 k-points, bands at 7 k-points, spin-polarised): 4.5 to 11 min each on 16 vCPUs.", "PBEsol+U single point, 2 runs (20 atoms, 12 k-points, spin-polarised): 41 to 79 s each on 4 vCPUs (Intel Xeon).", "PBEsol+U search for the lowest filling of the orbitals (20 atoms, 12 k-points, spin-polarised, light settings): 2.2 min on 4 vCPUs (Intel Xeon).", "r²SCAN single point with independent-particle optics, 2 runs (20 atoms, 162 k-points, spin-polarised): 78 s (1 k-point for the optics, 50 empty bands) and 24 min (81 empty bands, k·p interpolation between the k-points) on 16 vCPUs.", "Together these used 11 vCPU-hours."]}}